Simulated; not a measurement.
{"fragment": "CH3NHC", "formula": "C2H4N", "face": "Ru(0001)", "about": "Part of a network of reactions for the thermal atomic layer deposition of Ru on itself. The slab was cut from the crystal at rev-vdW-DF2's lattice (a = 2.711, c = 4.276 Å), and is 6.4 Å thick, with its lowest 50% of atoms held. In rev-vdW-DF2's tests of this slab with Cl, CO and an adatom, a finer k-mesh than the energies' moved an energy of adsorption by up to 0.01 eV (0.5%), a wider cell (where the site was the same) by 0.01 eV (0.6%), and more held layers by 0.07 eV (3.3%), where the percentages are of those energies' mean size.", "method": "Plane-wave PAW DFT. rev-vdW-DF2 made the structures and vibrations, from starts that learned potentials proposed, and r²SCAN+rVV10, optB88-vdW and RPBE are single points on those structures. optB88-vdW is close kin to rev-vdW-DF2, so their agreement shows little, and RPBE has no dispersion, so it binds large fragments too weakly. A star marks what is adsorbed. Each fragment is alone in its cell on a clean face, where a film that grows is crowded and rough. Energies are electronic, with no zero-point energy unless they say so. The slab is Ru64, with its lowest 32 atoms held, in a cell of 1.02 nm² by 25 Å, with a dipole correction. Its k-mesh is 2×2 shifted for structures and 3×3 shifted for energies, which are extrapolated from a Gaussian smearing of 0.2 eV. Each energy had a search for lower electronic states. rev-vdW-DF2's also tested for a magnet, and the other methods have spin only where it found one. Free molecules and solids were relaxed in rev-vdW-DF2 too, in cells and meshes of their own, and each method has one cutoff for them and the slab. Atoms count as bonded within 1.22 times the sum of their covalent radii plus 0.1 Å, and hollows of different stacking aren't told apart. Wavenumbers are with the slab held still, so by the reduced mass the stretch of a bond to one of its atoms is too low, by up to about half where that atom is much the lighter.", "search": "The learned potential PET-MAD relaxed 112 starts, which were made by docking it at random sites. It then tried 64 changes to the lowest. Another learned potential relaxed 144 more starts. DFT relaxed 4 of the proposed structures.", "known_errors": ["Against 9 binding energies of H, O and small molecules on Ru, Rh and Ir, derived from measurements, the mean absolute error was 0.33 eV (29% of the mean size) in rev-vdW-DF2, 0.49 (43%) in r²SCAN+rVV10, 0.33 (29%) in optB88-vdW and 0.29 (25%) in RPBE. In rev-vdW-DF2, all of them were too strong. RPBE's error is mostly that of NH₃ and two alkanes, which it binds too weakly or not at all. In rev-vdW-DF2, 7 differences between them of over 0.2 eV (0.61 on average) were 25% off, and 100% had the right sign. So rev-vdW-DF2 missed our pass mark (0.2 eV and 25%, with differences under 50% off and 85% right in sign). Trends between faces are barely tested. No measured case had a halogen, a precursor or a large ligand, or was on Mo or a compound.", "A random 75 early fragments were searched again, about three times as hard and from another seed. In rev-vdW-DF2 that found a state over 0.1 eV lower (3% of a mean formation energy) in 6 of them, by at most 0.8 eV. The larger ones among them had had about 50 to 65 starts on PET-MAD, where later ones have 112."], "formation_energy_eV": {"reaction": "2 CH4(g) + NH3(g) → CH3NHC* + 3.5 H2(g)", "rev-vdW-DF2": 1.14, "r²SCAN+rVV10": 1.28, "optB88-vdW": 1.21, "RPBE": 2.31, "range": "1.17 eV, 79% of their mean size (0.14 eV without RPBE)", "signs": "agree"}, "in_rev-vdW-DF2": {"bonded": "C to 3 Ru; N to 1 Ru", "bonds_to_the_slab_Å": {"C1–Ru(s)": [1.99, 2.0, 2.08], "N2–Ru(s)": [2.28]}, "own_bonds_Å": {"C1–N2": 1.4, "N2–H3": 1.02, "N2–C4": 1.47, "C4–H5": 1.1, "C4–H6": 1.1, "C4–H7": 1.1}, "bader_charge_e": -0.34, "bader_charges_e": {"C1": -0.11, "N2": -1.04, "H3": 0.4, "C4": 0.31, "H5": 0.03, "H6": 0.04, "H7": 0.04}, "work_function_eV": {"clean": 5.3, "with_it": 4.41}, "d_band_centre_of_the_bonded_atoms_when_clean_eV": -1.46, "largest_move_of_a_slab_atom_Å": 0.13, "wavenumbers_cm-1": "97 110 168 257 274 378 464 602 749 942 1090 1101 1195 1372 1391 1420 1441 2928 2998 3038 3366", "poses_and_their_eV_above_it_on_the_structures_mesh": [["C to 3 Ru; N to 1 Ru", 0.0], ["C to 3 Ru; N to 1 Ru", 0.32]], "structure_Å": "C1 0.00 0.00 1.24; N2 0.03 0.99 2.22; H3 0.96 1.15 2.63; C4 -1.08 1.21 3.17; H5 -1.01 0.50 4.00; H6 -2.03 1.05 2.64; H7 -1.03 2.24 3.54; Ru(s) 1.44 -0.75 0.08; Ru(s) 0.00 1.71 0.06; Ru(s) -1.44 -0.75 0.08"}, "run_times": ["a search for a fragment's poses with the learned potential PET-MAD (71 atoms): 360 s on 16 vCPUs (AMD EPYC).", "relaxations with a learned potential, and not DFT (71 atoms): 10 s on one shared H100.", "rev-vdW-DF2 relaxation of a slab, 5 runs (64 to 71 atoms): 29 to 523 s each on 16 vCPUs (AMD EPYC, Intel Xeon).", "rev-vdW-DF2 single point on a slab, with a search for lower electronic states, 3 runs (64 to 71 atoms): 18 to 1,100 s each on 16 vCPUs (AMD EPYC, Intel Xeon).", "r²SCAN+rVV10 single point on a slab, with a search for lower electronic states, 2 runs (64 to 71 atoms): 115 to 158 s each on 16 vCPUs (AMD EPYC).", "optB88-vdW single point on a slab, with a search for lower electronic states, 2 runs (64 to 71 atoms): 35 to 184 s each on 16 vCPUs (AMD EPYC, Intel Xeon).", "RPBE single point on a slab, with a search for lower electronic states, 2 runs (64 to 71 atoms): 31 to 34 s each on 16 vCPUs (AMD EPYC).", "rev-vdW-DF2 force constants of an adsorbate by finite differences in the DFT code, 2 runs (71 atoms): 401 to 793 s each on 16 vCPUs (AMD EPYC, Intel Xeon)."]}